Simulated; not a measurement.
{"formula": "C4H14Cl4HgN2", "space_group": "P2_1/c", "property": "lattice thermal conductivity", "of": {"temperature_K": 600}, "method": {"name": "the phonons' Boltzmann equation with three-phonon, four-phonon and isotope scattering, and wave-like tunnelling between branches, on forces from r²SCAN+rVV10", "program": "The DFT code, phono3py 4.13 and FourPhonon 1.3, with our own scripts for the force constants", "known_error": "In our tests near 300 K, some in PBEsol, crystals that were too anharmonic for this method or had imaginary modes came out at 0.3 to 4 times the measured value."}, "notes": ["An element's sites are numbered in the order in which the structure lists them.", "Wavevectors q are in the reciprocal axes of the conventional cell.", "The values leave out spin–orbit coupling.", "The remaining notes are on the crystal's structure and ground state.", "The gap in r²SCAN+rVV10 is typically 20 to 30% too narrow, by our tests."], "caution": "Some of these results are doubtful; see the notes after them.", "structure": {"cell": {"a": 9.042, "b": 7.656, "c": 7.957, "beta": 103.21}, "sites": [["N", "4e", 0.2199, 0.0356, 0.5626], ["H", "4e", 0.1494, 0.045, 0.6469], ["H", "4e", 0.1601, 0.5249, 0.9519], ["H", "4e", 0.2445, 0.163, 0.5352], ["H", "4e", 0.3176, 0.6957, 0.1699], ["H", "4e", 0.4006, 0.6428, 0.8958], ["H", "4e", 0.4141, 0.5044, 0.2605], ["H", "4e", 0.4498, 0.181, 0.4242], ["Hg", "2a", 0, 0, 0], ["C", "4e", 0.3586, 0.5683, 0.1401], ["C", "4e", 0.4633, 0.5858, 0.0174], ["Cl", "4e", 0.0389, 0.7346, 0.7711], ["Cl", "4e", 0.2789, 0.0521, 0.0587]], "relaxed_in": "r²SCAN+rVV10", "starting_structure": "a measured one from the Crystallography Open Database"}, "values": {"conductivity_W_per_m_K": null}, "ground_state": {"method": "r²SCAN+rVV10", "program": "dft", "energy_above_hull_meV_per_atom": 45, "magnetic_order": "none"}, "notes_on_the_results": {"notes": ["The conductivity isn't settled, since at 600 K the calculated widths of its phonons are on average 76.1% of their frequencies, counting none as over 100%, and we trust this perturbation theory only up to 8%. Without four-phonon scattering, whose calculated rates are unsure once they are so high, the mean width would be 22.5%. The fitted force constants give no imaginary phonon.", "Much of the heat would pass by tunnelling between modes, which this method overestimates in a crystal of weakly bound layers, chains or molecules. The solution itself came to 5.08 W/(m K), as a mean over directions. That and the figures below may be far off, and count as no values. In our tests, crystals that were too anharmonic mostly came out at 0.4 to 0.9 times their measured conductivities, but CuI at 4 times. The force constants were fitted to the forces in 70 randomly displaced supercells, with Born charges found by perturbation theory with r²SCAN.", "By direction, the solution came to 3.75 W/(m K) along a, 5.62 along b and 5.40 along c, and its principal values are 3.50, 5.62 and 6.11. The lowest lies 18° from a. The lowest isn't settled, since much of it is tunnelling between modes, which this method overestimates across weakly bound layers or chains.", "The heat capacity is 2.33 MJ/(m³ K). In displacements as large as classical thermal motion's, the cubic forces are 20% of the harmonic ones. The strongest bonds set that figure, which says little of a loosely held atom. Over all the modes, most of which carry little heat, the phonons' widths are on average 76.1% of their frequencies, and would be 22.5% without four-phonon scattering. Four-phonon collisions make 55% of the scattering of those that carry the heat.", "Half of the heat is carried by phonons below 19 cm⁻¹, and nine tenths below 141, in a spectrum that reaches 3348 and whose widest gap runs from 1656 to 3020. Half is carried by free paths of over 0.35 nm, in modes that hold 0.15% of the heat capacity. Half is carried by phonons that are faster than 1.8 km/s, and half by those that live longer than 0.30 ps. These medians follow whichever modes still carry the heat, so more scattering can raise them.", "By frequency, in steps of 20 cm⁻¹ from zero, the shares of the heat are 51, 23, 5, 5, 2, 2, 3, 3 and 3%, with 5% above 180. By branch, counted from the lowest at each wavevector, the first 6 carry 13, 56, 4, 3, 1 and 1%, and the other 144 together 23%.", "These are the 8 modes with the largest shares of the heat on this mesh of 75 wavevectors, each with its number of equivalent wavevectors, its frequency, speed and lifetime, and their joint share: branch 2 at q = (0, 0, 1/5), ×2, 18 cm⁻¹, 2.5 km/s, 2.4 ps, 39.8%; branch 2 at q = (0, 1/5, 1/5), ×4, 22 cm⁻¹, 1.8 km/s, 0.30 ps, 5.0%; branch 2 at q = (0, 1/5, 0), ×2, 17 cm⁻¹, 1.8 km/s, 0.40 ps, 3.6%; branch 1 at q = (0, 0, 1/5), ×2, 13 cm⁻¹, 1.9 km/s, 0.32 ps, 3.1%; branch 3 at q = (0, 0, 1/5), ×2, 27 cm⁻¹, 2.8 km/s, 0.09 ps, 1.9%; branch 1 at q = (0, 1/5, 1/5), ×4, 18 cm⁻¹, 1.5 km/s, 0.18 ps, 1.9%; branch 1 at q = (1/3, 0, −1/5), ×2, 19 cm⁻¹, 1.6 km/s, 0.16 ps, 1.6%; branch 2 at q = (1/3, 1/5, 0), ×4, 26 cm⁻¹, 1.6 km/s, 0.09 ps, 1.5%. The modes nearest Γ also stand for the longer waves that the mesh misses, so their shares, and those of the lowest frequencies, depend on the mesh. The four-phonon rates are sampled at random, so the lifetime and share of a mode that is scattered mostly that way can be far off.", "It would be 1% higher without four-phonon scattering, the same with one isotope of each element, and the same by relaxation times, which treat every collision as resisting the flow. Tunnelling between modes gives 100% of it, or 5.1 W/(m K), which is left out of the shares of the heat above. In grains of 100 nm, whose walls scatter every phonon, it is 5.08 W/(m K), or 100% as much. That includes 5.1 W/(m K) of tunnelling, which was calculated again with the walls' scattering added to the modes' widths. Of the heat in those grains, tunnelling aside, half is carried below 20 cm⁻¹ and nine tenths below 144, and the lowest three branches carry 72%. Tunnelling isn't calculated again for the mean values without four-phonon scattering and with one isotope of each element, but is held at 5.1 W/(m K).", "By the fitted force constants, the lowest optical mode at Γ is 33 cm⁻¹, with 64% of its kinetic energy on Cl (49% on Cl2 and 16% on Cl1), 14% on N, 11% on C and 11% on H; and the lowest mode of the waves that double the cell, at q = (1/2, 0, 0), is 17 cm⁻¹, moving the atoms mostly along b, with 58% of its kinetic energy on Hg and 24% on Cl (14% on Cl2 and 10% on Cl1). Under 40 cm⁻¹ the fit can be off by tens of cm⁻¹, and can hide a weak instability. A mode can be low because its atoms are heavy, so these shares needn't show which atom is held most loosely.", "At 600 K its phonons are strongly damped. Heat then also shifts their frequencies, which is left out, and can change the value by a third or more. The widths and the four-phonon share may be too high, and the conductivity too low, since the crystal has stiff bonds, with phonons up to 3348 cm⁻¹, and where such bonds swing, as in a molecular ion, this method can overstate four-phonon scattering. Hydrogen's zero-point motion is large, and its effect on the force constants is left out. In our test, r²SCAN gave LiH 1.5 times its measured conductivity, and NaH 3 times a pressed pellet's.", "In its harmonic spectrum, by frozen waves, a mode at Γ or on the zone's boundary is too soft, beside the calculation's noise, to be sure of its frequency or that it's real."]}, "run_times": {"this_property": ["Drawing of randomly displaced supercells: 8 s on 4 vCPUs (Intel Xeon).", "r²SCAN+rVV10 single point, 74 runs: from 7 s (200 atoms, 2 k-points) to 43 s (250 atoms, 2 k-points) on 16 vCPUs, summing to 25 min.", "r²SCAN DFPT permittivity and Born charges with their ground state (50 atoms, 30 k-points, further k-points of its own for the field's response): 34 s on 16 vCPUs (Intel Xeon).", "phono3py and FourPhonon, phonon Boltzmann transport with three-phonon scattering and randomly sampled four-phonon processes, after a fit of force constants to given forces (50 atoms, 75 three-phonon q-points): 23 min on 16 vCPUs (AMD EPYC).", "Together these used 13 vCPU-hours."]}}